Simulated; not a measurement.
{"formula": "HfZrSb", "space_group": "Pnma", "property": "plasma frequency and Fermi velocity", "method": {"name": "r²SCAN", "program": "The DFT code and BoltzTraP2 26.3.1", "known_error": "In our tests on 28 metals, its plasma frequencies missed the measured ones by 13% in the median and were mostly too high, most of all in the magnets Fe and FeSn, at 1.7 and 2.6 times the measured."}, "notes": ["BoltzTraP2 interpolated the bands from 360 irreducible k-points. The sums over the Fermi surface are at 300 K, without spin–orbit coupling. The plasma frequency is Drude's, unscreened. All electrons are taken to have one mean free path λ, which isn't calculated. Correlations that make electrons heavier are left out."], "values": {"plasma_frequency_eV": 2.85, "rms_fermi_velocity_1e5_m_per_s": 3.01, "resistivity_times_mean_free_path_1e-16_ohm_m2": 19.7, "lowest_plasma_frequency_eV": 2.57, "highest_plasma_frequency_eV": 3.25, "resistivity_times_mean_free_path_along_best_axis_1e-16_ohm_m2": 15.4, "resistivity_times_mean_free_path_along_worst_axis_1e-16_ohm_m2": 23.1}, "structure": {"cell": {"a": 7.433, "b": 3.894, "c": 9.239}, "sites": [["Hf", "4c", 0.1314, 0.25, 0.0659], ["Zr", "4c", 0.0567, 0.25, 0.6744], ["Sb", "4c", 0.2395, 0.25, 0.3659]], "relaxed_in": "r²SCAN", "starting_structure": "a calculated one from the Alexandria database"}, "ground_state": {"method": "r²SCAN", "program": "dft", "energy_above_hull_meV_per_atom": 3, "magnetic_order": "none"}, "notes_on_the_results": {"notes": ["The plasma frequency is 3.25 eV along b, 2.70 along c and 2.57 along a, with a root mean square of 2.85. On their own k-mesh, these sums have 0.76 states per eV and atom at the Fermi level.", "The resistivity times λ is 15.4 × 10⁻¹⁶ Ω m² along b, 23.0 along a and 23.1 along c, with a harmonic mean of 19.7."]}, "run_times": {"this_property": ["r²SCAN single point with band energies, 5 runs (12 atoms, 168 k-points): from 12 s (bands at 60 k-points) to 26 s (bands at 320 k-points) on 16 vCPUs (AMD EPYC), summing to 1.7 min.", "BoltzTraP2, band interpolation and Boltzmann transport, 3 runs (12 atoms, 8 bands): from 2 s (60 irreducible k-points) to 3 s (360 irreducible k-points) on 4 vCPUs (AMD EPYC), summing to 8 s.", "Together these used 28 vCPU-minutes."]}}